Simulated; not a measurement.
{"series": "Binding of C₄H₄NO₂⁻, to give M(II) with 1 × succinimidate, at a net charge of +1", "what_changes": "the element M", "about": "These values are gathered from the members' own records, and the series may have further members that aren't given here. A pair of members is compared in the methods that have both. The methods disagree on it if two put it in opposite orders, each by more than any stated margin, and it's otherwise too close to tell if one is within that margin. Signs are counted likewise. A percentage is null where the mean size is within the margin. Agreement between methods doesn't show that they're right.", "quantities": [{"quantity": "log₁₀ K of binding, with 12 outer waters", "methods_and_checks": ["Single points in def2-TZVPD and SMD water, with any CCSD(T) in a local approximation (DLPNO) and near its basis limit, on B3LYP-D4's structures and vibrations of the lowest forms that a learned potential proposed, at 25 °C. Any CCSD(T) has ωB97M-V's outer waters. All methods share their arrangements, which scatter by about 6 kJ/mol a solute, so small differences between members may be chance. Against 553 binding constants that were measured, or follow from measured constants, ωB97M-V's values with 12 outer waters were 2.5 powers of ten off on average (50% of their mean size), with a mean error of +1.8. The other methods' average misses were: PBE0-D3(BJ) 3.3, r²SCAN-D4 2.9, CCSD(T) 2.5 (on 131). Between like-charged cases that differ only in the ion or the ligand, the 2741 changes were off by 67% of their measured mean size, and 92% of the 1754 of a power of ten or more had the right sign. Within one oxidation state, the 2708 changes were off by 67% of their measured mean size, and 92% of the 1736 of a power of ten or more had the right sign. The check of ωB97M-V, whose marks were 2 powers of ten, 50% and 85%, was missed."], "members": [{"member": "Co", "note": "[Co(H₂O)₆]²⁺ + C₄H₄NO₂⁻ ⇌ [Co(C₄H₄NO₂)(H₂O)₅]⁺ + H₂O. Its record lists a doubt.", "ωB97M-V": 7.4, "PBE0-D3(BJ)": 9.1, "r²SCAN-D4": 8.7}, {"member": "Ni", "note": "[Ni(H₂O)₆]²⁺ + C₄H₄NO₂⁻ ⇌ [Ni(C₄H₄NO₂)(H₂O)₅]⁺ + H₂O. Its record lists a doubt.", "ωB97M-V": 6.9, "PBE0-D3(BJ)": 8.4, "r²SCAN-D4": 8.0}, {"member": "Cu", "note": "[Cu(H₂O)₆]²⁺ + C₄H₄NO₂⁻ ⇌ [Cu(C₄H₄NO₂)(H₂O)₄]⁺ + 2 H₂O. Its record lists a doubt.", "ωB97M-V": 7.1, "PBE0-D3(BJ)": 9.8, "r²SCAN-D4": 9.0}, {"member": "Zn", "note": "[Zn(H₂O)₆]²⁺ + C₄H₄NO₂⁻ ⇌ [Zn(C₄H₄NO₂)(H₂O)₅]⁺ + H₂O. Its record lists a doubt.", "ωB97M-V": 4.7, "PBE0-D3(BJ)": 5.6, "r²SCAN-D4": 4.9, "CCSD(T)": 4.5}], "agreement": {"margin": 0.5, "all methods": {"on_each_member's_sign": {"agree": 4, "disagree": 0}, "on_each_pair's_order": {"agree": 3, "disagree": 0, "too_close_to_tell": 3}}, "PBE0-D3(BJ) against ωB97M-V": {"on_each_member's_sign": {"agree": 4, "disagree": 0}, "on_each_pair's_order": {"agree": 3, "disagree": 0, "too_close_to_tell": 3}, "mean_difference": 1.7, "mean_absolute_difference_as_percent_of_the_mean_size": 26.1, "mean_absolute_difference_in_changes_between_members_as_percent_of_their_mean_size": 67.5}, "r²SCAN-D4 against ωB97M-V": {"on_each_member's_sign": {"agree": 4, "disagree": 0}, "on_each_pair's_order": {"agree": 3, "disagree": 0, "too_close_to_tell": 3}, "mean_difference": 1.12, "mean_absolute_difference_as_percent_of_the_mean_size": 17.2, "mean_absolute_difference_in_changes_between_members_as_percent_of_their_mean_size": 63.9}}}, {"quantity": "log₁₀ K of binding, with no outer waters", "methods_and_checks": ["Single points in def2-TZVPD and SMD water, with any CCSD(T) in a local approximation (DLPNO) and near its basis limit, on B3LYP-D4's structures and vibrations of the lowest forms that a learned potential proposed, at 25 °C. Each species' form was chosen by ωB97M-V, allowing for outer waters, and so needn't be its lowest without them, or in another method. Against 553 binding constants that were measured, or follow from measured constants, ωB97M-V's values with no outer waters were 9.3 powers of ten off on average (185% of their mean size), with a mean error of +9.3. The other methods' average misses were: PBE0-D3(BJ) 10.0, r²SCAN-D4 10.1, LC-ωPBE-D3(BJ) 10.4, CCSD(T) 9.1 (on 188). Between like-charged cases that differ only in the ion or the ligand, the 2741 changes were off by 121% of their measured mean size, and 93% of the 1754 of a power of ten or more had the right sign. Within one oxidation state, the 2708 changes were off by 120% of their measured mean size, and 93% of the 1736 of a power of ten or more had the right sign. The check of ωB97M-V, whose marks were 2 powers of ten, 50% and 85%, was missed."], "members": [{"member": "Co", "note": "[Co(H₂O)₆]²⁺ + C₄H₄NO₂⁻ ⇌ [Co(C₄H₄NO₂)(H₂O)₅]⁺ + H₂O. Its record lists a doubt.", "ωB97M-V": 9.7, "PBE0-D3(BJ)": 10.9, "r²SCAN-D4": 11.0, "LC-ωPBE-D3(BJ)": 10.8}, {"member": "Ni", "note": "[Ni(H₂O)₆]²⁺ + C₄H₄NO₂⁻ ⇌ [Ni(C₄H₄NO₂)(H₂O)₅]⁺ + H₂O. Its record lists a doubt.", "ωB97M-V": 10.8, "PBE0-D3(BJ)": 12.2, "r²SCAN-D4": 12.1, "LC-ωPBE-D3(BJ)": 12.2}, {"member": "Cu", "note": "[Cu(H₂O)₆]²⁺ + C₄H₄NO₂⁻ ⇌ [Cu(C₄H₄NO₂)(H₂O)₄]⁺ + 2 H₂O. Its record lists a doubt.", "ωB97M-V": 13.4, "PBE0-D3(BJ)": 15.6, "r²SCAN-D4": 15.7, "LC-ωPBE-D3(BJ)": 16.2}, {"member": "Zn", "note": "[Zn(H₂O)₆]²⁺ + C₄H₄NO₂⁻ ⇌ [Zn(C₄H₄NO₂)(H₂O)₅]⁺ + H₂O. Its record lists a doubt.", "ωB97M-V": 9.5, "PBE0-D3(BJ)": 10.7, "r²SCAN-D4": 10.4, "LC-ωPBE-D3(BJ)": 10.5, "CCSD(T)": 9.3}], "agreement": {"margin": 0.5, "all methods": {"on_each_member's_sign": {"agree": 4, "disagree": 0}, "on_each_pair's_order": {"agree": 5, "disagree": 0, "too_close_to_tell": 1}}, "PBE0-D3(BJ) against ωB97M-V": {"on_each_member's_sign": {"agree": 4, "disagree": 0}, "on_each_pair's_order": {"agree": 5, "disagree": 0, "too_close_to_tell": 1}, "mean_difference": 1.5, "mean_absolute_difference_as_percent_of_the_mean_size": 13.8, "mean_absolute_difference_in_changes_between_members_as_percent_of_their_mean_size": 25.0}, "r²SCAN-D4 against ωB97M-V": {"on_each_member's_sign": {"agree": 4, "disagree": 0}, "on_each_pair's_order": {"agree": 5, "disagree": 0, "too_close_to_tell": 1}, "mean_difference": 1.45, "mean_absolute_difference_as_percent_of_the_mean_size": 13.4, "mean_absolute_difference_in_changes_between_members_as_percent_of_their_mean_size": 32.8}, "LC-ωPBE-D3(BJ) against ωB97M-V": {"on_each_member's_sign": {"agree": 4, "disagree": 0}, "on_each_pair's_order": {"agree": 5, "disagree": 0, "too_close_to_tell": 1}, "mean_difference": 1.57, "mean_absolute_difference_as_percent_of_the_mean_size": 14.5, "mean_absolute_difference_in_changes_between_members_as_percent_of_their_mean_size": 44.5}}}, {"quantity": "the product's shortest bond from the centre to that ligand, in Å", "methods_and_checks": ["B3LYP-D4 in C-PCM water, with no outer waters. Each species' form was chosen by ωB97M-V, allowing for outer waters, and so needn't be its lowest without them, or in another method."], "members": [{"member": "Co", "note": "In [Co(C₄H₄NO₂)(H₂O)₅]⁺.", "B3LYP-D4": 2.119}, {"member": "Ni", "note": "In [Ni(C₄H₄NO₂)(H₂O)₅]⁺.", "B3LYP-D4": 2.087}, {"member": "Cu", "note": "In [Cu(C₄H₄NO₂)(H₂O)₄]⁺.", "B3LYP-D4": 2.018}, {"member": "Zn", "note": "In [Zn(C₄H₄NO₂)(H₂O)₅]⁺.", "B3LYP-D4": 2.094}]}]}